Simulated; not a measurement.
{"formula": "Ba8AgAu5", "space_group": "I-4", "property": "electric field gradients and quadrupole couplings", "method": {"name": "r²SCAN", "program": "dft", "known_error": "These runs use's own PAW data, which differ from the ground state's."}, "notes": ["The gradients are for atoms at rest. Vzz is the tensor's principal value of largest size. A coupling is the size of eQVzz/h, for the isotope's tabulated quadrupole moment Q (Stone, IAEA, INDC(NDS)-0833, 2021). A site's number counts its element's sites in the structure's order.", "Spin–orbit coupling is left out, which can move the gradients at and beside Au. In our tests it moved some heavy elements' by next to nothing, and Bi's in Bi₂Se₃ by over half."], "caution": "Some of these results are doubtful; see the notes after them.", "structure": {"cell": {"a": 10.146, "c": 10.121}, "sites": [["Ba", "8g", 0.0626, 0.1891, 0.3142], ["Ba", "8g", 0.0635, 0.3163, 0.9366], ["Ag", "2a", 0, 0, 0], ["Au", "2c", 0, 0.5, 0.25], ["Au", "8g", 0.1264, 0.2506, 0.6257]], "relaxed_in": "r²SCAN", "starting_structure": "a calculated one from the Alexandria database"}, "values": {"sites": {"Ba1": {"Vzz_1e21_V_per_m2": -2.57, "asymmetry": 0.2, "isotope": "137Ba", "quadrupole_coupling_size_MHz": 14.7, "highest_NQR_line_MHz": 7.39}, "Ba2": {"Vzz_1e21_V_per_m2": -3.04, "asymmetry": 0.35, "isotope": "137Ba", "quadrupole_coupling_size_MHz": 17.4, "highest_NQR_line_MHz": 8.87}, "Ag": {"Vzz_1e21_V_per_m2": -6.44, "asymmetry": 0.0}, "Au1": {"Vzz_1e21_V_per_m2": -20.0, "asymmetry": 0.0, "Vzz_axis": "along c", "isotope": "197Au", "quadrupole_coupling_size_MHz": 264, "highest_NQR_line_MHz": 132}, "Au2": {"Vzz_1e21_V_per_m2": -19.4, "asymmetry": 0.08, "Vzz_axis": "at right angles to c", "isotope": "197Au", "quadrupole_coupling_size_MHz": 256, "highest_NQR_line_MHz": 128}}}, "ground_state": {"method": "r²SCAN", "program": "dft", "energy_above_hull_meV_per_atom": 11, "magnetic_order": "none"}, "notes_on_the_results": {"notes": ["By Löwdin's projections in the DFT code, Au1's d orbitals hold 9.71 electrons, and dxy + dx²−y² − (dxz + dyz)/2 − dz² is −0.02, with z along the axis of Vzz; Au2's d orbitals hold 9.71 electrons, and dxy + dx²−y² − (dxz + dyz)/2 − dz² is −0.02, with z along the axis of Vzz. These counts move charge from anions to cations, so they compare only between sites with like neighbours, and to about 0.03 electron. A positive imbalance makes Vzz more positive, but uneven p orbitals, which aren't counted, often outweigh it.", "The gradient at Au1 and Au2 is less sure than the known error says. Those of linear gold(I) were 11 to 38% too small, and those of square-planar gold(III) up to 1.9 mm/s off, most of all where the measured one is near zero.", "At Ba1, Ba2 and Ag, a coarser mesh of k-points may change the gradient by up to a quarter, or by 0.04 × 10²¹ V/m² where it is small."]}, "run_times": {"this_property": ["r²SCAN single point with electric field gradients (14 atoms, 500 k-points): 5.7 min on 4 vCPUs (Intel Xeon).", "r²SCAN single point with electric field gradients on a coarser k-mesh as a check (14 atoms, 192 k-points): 2.9 min on 4 vCPUs (Intel Xeon).", "r²SCAN single point (14 atoms, 192 k-points): 38 s on 16 vCPUs (AMD EPYC).", "Together these used 45 vCPU-minutes."]}}